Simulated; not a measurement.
{"title": "SiH₄(g) → SiH₃* + H*, at two neighbouring atoms of a step's edge (bare Si and bare Si) on otherwise H-covered 4H-SiC(000-1) with bilayer steps", "sort": "dissociative adsorption", "process": "epitaxy on 4H-SiC from the vapour, or its doping, pretreatment or contamination", "equation": "SiH₄(g) → SiH₃* + H*", "surface": "H-covered 4H-SiC(000-1) with bilayer steps: the face that ends in C, with a strip of the top bilayer, four zigzag chains wide, that runs along ⟨11-20⟩ and repeats every eight. The slab is two atomic layers thinner between the strips. The site is at the edge that ends in atoms with one dangling bond each. At the other edge, a top atom of Si is bonded to the lower terrace, and one of C bears two H. The terraces are far narrower than an off-axis wafer's, and only one of the polytype's two sorts of bilayer is on top. Each dangling bond bears H, except at the reacting site. The site is two neighbouring atoms of a step's edge (Si and Si), which are bare. What it costs to uncover a site isn't counted. In the equation, * marks a group on the surface.", "molecules": ["silane"], "series": [{"series": "dissociative adsorption, as the face changes (reaction: SiH₄(g) → SiH₃* + H*; crystal: 4H-SiC; cover of the other sites: H)", "what_changes": "the face", "here": "(000-1) with bilayer steps, at two neighbouring atoms of a step's edge (bare Si and bare Si)"}, {"series": "dissociative adsorption, as the reaction changes (crystal: 4H-SiC; face: (000-1) with bilayer steps; cover of the other sites: H; at two neighbouring atoms of a step's edge (bare Si and bare Si))", "what_changes": "the reaction", "here": "SiH₄(g) → SiH₃* + H*"}, {"series": "dissociative adsorption, as the site changes (reaction: SiH₄(g) → SiH₃* + H*; crystal: 4H-SiC; face: (000-1) with bilayer steps; cover of the other sites: H)", "what_changes": "the site", "here": "at two neighbouring atoms of a step's edge (bare Si and bare Si)"}], "method": {"slab": "The slab has 6 atomic layers, and was built at the bulk's r²SCAN+rVV10 lattice constants. Its lowest two layers are held, as is the underside's ending of H. The top's reconstruction and cover were chosen, and weren't tested against others. For this record DFT relaxed all but the 96 held atoms of the slab's 230 (Si₈₀C₈₀H₇₀), in a periodic cell of 12.30 by 21.30 Å at 90° (2.62 nm²) that is 25 Å high.", "dft": "Plane-wave PAW DFT in our DFT code, with a cutoff of 510 eV (around which the plane waves fade out), the single k-point (0.25, 0.25), Gaussian smearing of 0.02 eV and a dipole correction. Each gas is one molecule in a box, at the same cutoff. Structures were converged on r²SCAN+rVV10's own forces, to 0.03 eV/Å unless a doubt says otherwise, by our optimiser, in which a learned potential only chooses the next point. Each energy is then a single point with a search for lower electronic states, magnetic ones included. The values in HSE06-D3(BJ), rev-vdW-DF2, RPBE and ωB97M-V are such single points on r²SCAN+rVV10's structures, and not those methods' own minima or saddles. RPBE has no dispersion term, so can put a state that dispersion binds, as it does a large adsorbed molecule, far too high.", "search": "Paths were searched with the potential PET-MAD (PET-MAD-S 1.6, learned from r²SCAN without spin), with D3(BJ) added. From 2 choices of reacting atoms it relaxed 96 poses with the bonds half made, tried to climb from 2 of them to saddles, and drove the bonds from 10 other starts, and found 9 paths, repeats included. 2 of the lowest paths were then tried in DFT. The record gives one that runs downhill from the gas if there is one, and otherwise the lowest, preferring those without side reactions. Each saddle has a negative curvature in DFT, and was followed down on both sides. A lower path, or another reaction altogether, may exist. Any barrier between the gas and the path's start wasn't searched for in DFT.", "zero_point_terms": "They are harmonic, from the vibrations of 15 atoms at and around the reacting bonds, with all the others held. Each is for r²SCAN+rVV10's own states, and needn't suit a method whose value is between others.", "warnings": "The optimiser's points go through the program's interface for dynamics, which can warn of a trajectory's energy whenever the search jumps to an unrelated structure. A real change of electronic state at a given structure shows against its single point, and is then listed as a doubt."}, "known_errors": ["This sort of step missed our check against measurements. Against 3 measured activation energies of hydrides' and HCl's sticking on Si(001) and Ge(001), with zero-point terms added and the lowest of our mechanisms for each, r²SCAN+rVV10 was off by 0.33 eV on average (98% of their mean size), and too low in each. On the same structures the error was 0.26 eV (77%) in HSE06-D3(BJ), 0.21 eV (62%) in rev-vdW-DF2, 0.19 eV (57%) in RPBE. An apparent activation energy of sticking is only a rough measure of the saddle's energy from the gas.", "In 94 random steps of this kind, a second search with two to four times the tries found a path more than 0.1 eV lower, or one with no barrier, in 6, where barriers averaged 1.0 eV. Six slower ones hadn't ended, and neither search can find a mechanism that wasn't among its routes.", "On our structures, mostly of non-metals, VASP's single points repeated 133 of r²SCAN+rVV10's barriers to 0.008 eV on average (1% of their mean size), and 159 reaction energies to 0.012 eV (1%). A finer k-mesh moved such values by under 0.01 eV on average (under 1%), and by 0.17 eV at most.", "Energies are electronic ones, extrapolated to no smearing, with no zero-point, thermal or entropy terms and no spin–orbit coupling. They hold for this slab and coverage, and the slab's size wasn't varied for this case."], "doubts": ["Some of these results are doubtful; see the notes after them."], "reacting_bonds": {"site_and_mechanism": "SiH₃ goes to a surface Si atom and H to the other", "bonds_to_form": ["Si231–Si18", "H232–Si19"], "bonds_to_break": ["Si231–H232"]}, "outcome": "One saddle was found on the path.", "values": [{"quantity": "barrier", "definition": "The energy of the saddle less that of the path's start.", "eV": {"r²SCAN+rVV10": 0.04, "HSE06-D3(BJ)": 0.0, "rev-vdW-DF2": -0.07, "RPBE": 0.1, "ωB97M-V": 0.1}, "agreement": "The slab's 4 methods with dispersion disagree on the sign, and span 0.17 eV.", "zero_point_term_to_add_eV": {"r²SCAN+rVV10": -0.02}}, {"quantity": "saddle's energy from the gas", "definition": "The energy of the saddle less that of the reactants apart. It's negative where the saddle lies below the gas's level.", "eV": {"r²SCAN+rVV10": -0.21, "HSE06-D3(BJ)": -0.37, "rev-vdW-DF2": -0.34, "RPBE": 0.18, "ωB97M-V": -0.18}, "agreement": "The slab's 4 methods with dispersion agree on the sign, and span 0.19 eV, or 90% of r²SCAN+rVV10's value. RPBE, without dispersion, has the opposite sign to r²SCAN+rVV10.", "zero_point_term_to_add_eV": {"r²SCAN+rVV10": 0.01}}, {"quantity": "reverse barrier", "definition": "The energy of the saddle less that of the path's end.", "eV": {"r²SCAN+rVV10": 2.72, "HSE06-D3(BJ)": 2.92, "rev-vdW-DF2": 2.6, "RPBE": 2.48, "ωB97M-V": 3.21}, "agreement": "The slab's 4 methods with dispersion span 0.61 eV, or 22% of r²SCAN+rVV10's value.", "zero_point_term_to_add_eV": {"r²SCAN+rVV10": -0.08}}, {"quantity": "largest rise", "definition": "Each method's own largest rise from one state to a later one, between the reactants and the products, among the states that it calculated. In r²SCAN+rVV10 it's from the path's start to the saddle.", "eV": {"r²SCAN+rVV10": 0.04, "HSE06-D3(BJ)": 0.0, "rev-vdW-DF2": 0.0, "RPBE": 0.18, "ωB97M-V": 0.1}, "agreement": "The slab's 4 methods with dispersion span 0.10 eV.", "zero_point_term_to_add_eV": {"r²SCAN+rVV10": -0.02}}, {"quantity": "adsorption energy", "definition": "The energy of the path's start less that of the reactants apart. It's negative where the gas binds, before it reacts. Only places near the reacting sites were searched.", "eV": {"r²SCAN+rVV10": -0.25, "HSE06-D3(BJ)": -0.37, "rev-vdW-DF2": -0.27, "RPBE": 0.08, "ωB97M-V": -0.28}, "agreement": "The slab's 4 methods with dispersion agree on the sign, and span 0.12 eV, or 48% of r²SCAN+rVV10's value. RPBE, without dispersion, has the opposite sign to r²SCAN+rVV10.", "zero_point_term_to_add_eV": {"r²SCAN+rVV10": 0.04}}, {"quantity": "reaction energy", "definition": "The energy of the path's end less that of the reactants apart. It's negative where the step releases energy. The product is the minimum in which this path ends, and may not be the lowest.", "eV": {"r²SCAN+rVV10": -2.93, "HSE06-D3(BJ)": -3.28, "rev-vdW-DF2": -2.94, "RPBE": -2.3, "ωB97M-V": -3.39}, "agreement": "The slab's 4 methods with dispersion agree on the sign, and span 0.46 eV, or 16% of r²SCAN+rVV10's value. RPBE, without dispersion, has the same sign as r²SCAN+rVV10.", "zero_point_term_to_add_eV": {"r²SCAN+rVV10": 0.1}}], "rate_constants": {"about": "log₁₀ of rates in s⁻¹ over one saddle at one site, by harmonic transition-state theory. Each takes its method's energies, and r²SCAN+rVV10's quantum vibrations of the atoms that the zero-point terms cover, with those under 50 cm⁻¹ raised to that. The spread is that of the methods with dispersion. It isn't the whole error, since tunnelling, other paths, anharmonic motion and the other atoms' entropy are left out. None is given where a barrier is too low for the theory, or from a molecule that the method binds by under 3kT. They haven't been checked against measurements, and aren't rates of growth or etching.", "tables": [{"of": "From the gas over the saddle. It's for a free site and an ideal gas at 1 Torr, and holds while adsorbed molecules mostly desorb again. None is given where they would mostly fill the site.", "rates": [{"celsius": 1100, "log10_per_second": {"r²SCAN+rVV10": 3.9, "HSE06-D3(BJ)": 4.5, "rev-vdW-DF2": 4.4, "RPBE": 2.5, "ωB97M-V": 3.8}, "spread_in_decades": 0.7}, {"celsius": 1350, "log10_per_second": {"r²SCAN+rVV10": 3.9, "HSE06-D3(BJ)": 4.4, "rev-vdW-DF2": 4.3, "RPBE": 2.7, "ωB97M-V": 3.8}, "spread_in_decades": 0.6}, {"celsius": 1600, "log10_per_second": {"r²SCAN+rVV10": 4.0, "HSE06-D3(BJ)": 4.4, "rev-vdW-DF2": 4.3, "RPBE": 2.9, "ωB97M-V": 3.9}, "spread_in_decades": 0.5}]}, {"of": "Backwards from the path's end over the saddle.", "rates": [{"celsius": 1100, "log10_per_second": {"r²SCAN+rVV10": 3.9, "HSE06-D3(BJ)": 3.2, "rev-vdW-DF2": 4.3, "RPBE": 4.8, "ωB97M-V": 2.1}, "spread_in_decades": 2.2}, {"celsius": 1350, "log10_per_second": {"r²SCAN+rVV10": 5.4, "HSE06-D3(BJ)": 4.8, "rev-vdW-DF2": 5.8, "RPBE": 6.2, "ωB97M-V": 3.9}, "spread_in_decades": 1.9}, {"celsius": 1600, "log10_per_second": {"r²SCAN+rVV10": 6.6, "HSE06-D3(BJ)": 6.0, "rev-vdW-DF2": 6.9, "RPBE": 7.2, "ωB97M-V": 5.2}, "spread_in_decades": 1.7}]}]}, "notes": ["In the potential, 8 of the 9 paths that were found reached the product with no saddle.", "RPBE's values are less sure, since the program warned of the surface before the step (changed order)."], "states": {"about": "All of these are r²SCAN+rVV10's, unless a key names another method. An atom's number is its place in the cell, and a bonded neighbour is any atom within about 1.3 times the sum of the covalent radii, which at a saddle can be a mere contact. Energies count from the surface before the step, with any arriving gas far away. An imaginary wavenumber is from DFT's curvature along a direction that the optimiser's model gave, so its size is a lower limit. Stiff vibrations are the harmonic ones above 1300 cm⁻¹, of the atoms around the reacting bonds alone. Atoms' moments are Hirshfeld's. A slab's gap and edges are those of the whole thin slab at its k-points, surface states and underside included, so they aren't the material's own. Those points omit Γ, so they can overstate even the slab's gap, and serve only to compare states. Where a molecule has no bound empty level, its LUMO is a state of its box. The dipole is the whole cell's, and is positive where its positive end is on top.", "in_order": [{"state": "the surface before the step", "is": "a minimum", "stiff_vibrations_per_cm": [3013, 3014, 3021], "bonded_neighbours_Å": {"Si18": "C1 1.87, C2 1.87, C46 1.88", "Si19": "C3 1.87, C2 1.87, C47 1.88"}, "bader_charges_e": {"Si18": 2.15, "Si19": 2.15}, "moments_muB": {"cell": 2.0, "Si19": 0.6, "Si18": 0.6, "C2": 0.11}, "gap_eV": {"r²SCAN+rVV10": 1.71, "HSE06-D3(BJ)": 2.13}, "band_edges_from_the_vacuum_eV": {"r²SCAN+rVV10": {"highest_filled": -3.64, "lowest_empty": -1.94}, "HSE06-D3(BJ)": {"highest_filled": -3.94, "lowest_empty": -1.81}}, "dipole_e_Å": 2.48}, {"state": "the arriving gas", "is": "a molecule of SiH₄", "lengths_Å": {"Si231–H232": 1.48}, "stiff_vibrations_per_cm": [2237, 2242, 2243, 2244], "bonded_neighbours_Å": {"Si231": "H234 1.48, H233 1.48, H232 1.48, H235 1.48", "H232": "Si231 1.48"}, "bader_charges_e": {"Si231": 2.77, "H232": -0.69}, "homo_lumo_gap_eV": {"r²SCAN+rVV10": 8.81, "HSE06-D3(BJ)": 9.0}}, {"state": "the path's start", "is": "a minimum", "energy_eV": -0.25, "lengths_Å": {"Si231–Si18": 3.57, "H232–Si19": 3.37, "Si231–H232": 1.48}, "stiff_vibrations_per_cm": [2183, 2218, 2226, 2236, 3015, 3015, 3021], "bonded_neighbours_Å": {"Si18": "C2 1.87, C1 1.87, C46 1.88", "Si19": "C3 1.87, C2 1.87, C47 1.88", "Si231": "H234 1.48, H232 1.48, H233 1.48, H235 1.49", "H232": "Si231 1.48"}, "bader_charges_e": {"Si18": 2.17, "Si19": 2.15, "Si231": 2.75, "H232": -0.7, "sum over the atoms from the gas": -0.04}, "moments_muB": {"cell": 0.0, "Si19": -0.55, "Si18": 0.5}, "gap_eV": {"r²SCAN+rVV10": 1.76, "HSE06-D3(BJ)": 2.21}, "dipole_e_Å": 2.41}, {"state": "the saddle", "is": "a saddle", "energy_eV": -0.21, "lengths_Å": {"Si231–Si18": 3.01, "H232–Si19": 2.43, "Si231–H232": 1.53}, "angles_deg": {"H232–Si231–Si18": 66, "Si231–H232–Si19": 152}, "imaginary_wavenumber_per_cm": 131, "stiff_vibrations_per_cm": [1742, 2110, 2178, 2197, 3015, 3017, 3018], "bonded_neighbours_Å": {"Si18": "C2 1.86, C1 1.87, C46 1.88", "Si19": "C2 1.86, C3 1.87, C47 1.88", "Si231": "H234 1.49, H233 1.49, H235 1.50, H232 1.53", "H232": "Si231 1.53"}, "bader_charges_e": {"Si18": 2.18, "Si19": 2.2, "Si231": 2.63, "H232": -0.68, "sum over the atoms from the gas": -0.14}, "moments_muB": {"cell": 0.0, "Si19": 0.44, "Si18": -0.37}, "gap_eV": {"r²SCAN+rVV10": 1.56, "HSE06-D3(BJ)": 1.93}, "dipole_e_Å": 2.31}, {"state": "the path's end", "is": "a minimum", "energy_eV": -2.93, "lengths_Å": {"Si231–Si18": 2.38, "H232–Si19": 1.49, "Si231–H232": 3.26}, "stiff_vibrations_per_cm": [2149, 2157, 2197, 2199, 3002, 3004, 3006], "bonded_neighbours_Å": {"Si18": "C1 1.88, C2 1.88, C46 1.90, Si231 2.38", "Si19": "H232 1.49, C3 1.86, C2 1.87, C47 1.88", "Si231": "H235 1.49, H234 1.49, H233 1.50, Si18 2.38", "H232": "Si19 1.49"}, "bader_charges_e": {"Si18": 2.33, "Si19": 2.88, "Si231": 1.87, "H232": -0.71, "sum over the atoms from the gas": -0.92}, "gap_eV": {"r²SCAN+rVV10": 3.28, "HSE06-D3(BJ)": 3.89}, "dipole_e_Å": 2.37}]}, "structures": {"about": "Positions in Å of the reacting groups and the atoms that hold them, with the vacuum along +z. The slab is periodic in its plane, so two bonded atoms may be printed a cell apart. The minima and saddles are r²SCAN+rVV10's.", "the path's start": "C1 1.53 9.73 13.13; C2 4.61 9.72 13.13; C3 7.69 9.73 13.13; Si18 3.07 8.87 12.50; Si19 6.15 8.86 12.50; C46 3.08 8.88 10.62; C47 6.15 8.88 10.62; Si231 3.25 6.12 14.76; H232 4.62 6.45 14.29; H233 2.57 7.33 15.28; H234 2.46 5.50 13.68; H235 3.36 5.14 15.88", "the saddle": "C1 1.53 9.74 13.13; C2 4.61 9.72 13.12; C3 7.70 9.73 13.13; Si18 3.06 8.88 12.51; Si19 6.16 8.88 12.51; C46 3.07 8.88 10.63; C47 6.15 8.88 10.63; Si231 3.68 6.56 14.33; H232 4.90 7.09 13.57; H233 3.00 7.56 15.20; H234 2.71 5.73 13.58; H235 4.33 5.60 15.28", "the path's end": "C1 1.53 9.74 13.12; C2 4.62 9.74 13.13; C3 7.69 9.74 13.12; Si18 3.08 8.85 12.55; Si19 6.16 8.88 12.51; C46 3.07 8.86 10.65; C47 6.15 8.88 10.63; Si231 3.08 6.89 13.89; H232 6.17 7.48 13.03; H233 3.12 7.47 15.26; H234 1.87 6.02 13.84; H235 4.26 5.99 13.78"}, "notes_on_the_results": {"doubts": ["One of the potential's lowest adsorbed complexes reacted as DFT relaxed it, by this step or another, so there may be a way with no barrier, or a deeper well before the saddle.", "The total spin changes between the reactants apart and the path's start. The crossing between the spin states wasn't calculated, and may lie higher or slow the step.", "The single point of the surface before the step has a force of 0.11 eV/Å, where the run that made its structure had 0.02.", "The program warned of the electronic state or energy of the surface before the step (changed order).", "The single point of the path's start has a force of 0.17 eV/Å, where the run that made its structure had 0.02.", "The program warned of the electronic state or energy of the path's start (changed order).", "The program warned of the electronic state or energy of the saddle (changed order)."]}, "run_times": ["relaxations with the learned potential PET-MAD and D3(BJ) (230 atoms): 50 s on 8 vCPUs (Intel Xeon).", "r²SCAN+rVV10 relaxation in our DFT code, with the learned potential PET-MAD choosing the steps, 6 runs (230 to 235 atoms): 115 to 847 s each on 16 vCPUs (AMD EPYC).", "r²SCAN+rVV10 single point in our DFT code, with a search for lower electronic states, 9 runs (230 to 235 atoms): 192 to 476 s each on 16 vCPUs (AMD EPYC).", "search for the step's paths with the learned potential PET-MAD and D3(BJ) (235 atoms): 2,814 s on 16 vCPUs (Intel Xeon).", "r²SCAN+rVV10 relaxation of a molecule in our DFT code, with the learned potential PET-MAD choosing the steps (5 atoms): 19 s on 8 vCPUs (AMD EPYC).", "r²SCAN+rVV10 single point of a molecule in our DFT code, with a search for lower electronic states (5 atoms): 20 s on 8 vCPUs (AMD EPYC).", "r²SCAN+rVV10 search for saddles and their ends in our DFT code, with the learned potential PET-MAD choosing the steps (235 atoms): 7,514 s on 16 vCPUs (AMD EPYC).", "rev-vdW-DF2 single point of a molecule in our DFT code, with a search for lower electronic states (5 atoms): 10 s on 8 vCPUs (AMD EPYC).", "RPBE single point of a molecule in our DFT code, with a search for lower electronic states (5 atoms): 6 s on 8 vCPUs (AMD EPYC).", "HSE06-D3(BJ) single point of a molecule in our DFT code, with a search for lower electronic states (5 atoms): 15 s on 8 vCPUs (AMD EPYC).", "ωB97M-V single point of a molecule in our DFT code, with a search for lower electronic states (5 atoms): 37 s on 8 vCPUs (AMD EPYC).", "rev-vdW-DF2 single point in our DFT code, with a search for lower electronic states (230 atoms): 320 s on 16 vCPUs (AMD EPYC).", "RPBE single point in our DFT code, with a search for lower electronic states (230 atoms): 215 s on 16 vCPUs (AMD EPYC).", "HSE06-D3(BJ) single point in our DFT code, with a search for lower electronic states (230 atoms): 30 s on one H200.", "ωB97M-V single point in our DFT code, with a search for lower electronic states (230 atoms): 106 s on one H200.", "rev-vdW-DF2 single points on 3 structures in our DFT code, with a search for lower electronic states (235 atoms): 768 s on 16 vCPUs (AMD EPYC).", "RPBE single points on 3 structures in our DFT code, with a search for lower electronic states (235 atoms): 538 s on 16 vCPUs (AMD EPYC).", "HSE06-D3(BJ) single points on 3 structures in our DFT code, with a search for lower electronic states (235 atoms): 86 s on one H200.", "ωB97M-V single points on 3 structures in our DFT code, with a search for lower electronic states (235 atoms): 329 s on one H200.", "r²SCAN+rVV10 force constants by finite differences in our DFT code, 4 runs (230 to 235 atoms): 1,866 to 3,853 s each on 16 vCPUs (AMD EPYC).", "r²SCAN+rVV10 force constants by finite differences in our DFT code (5 atoms): 48 s on 8 vCPUs (AMD EPYC)."]}